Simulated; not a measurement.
{"formula": "Sc5NiCu4", "space_group": "P4/mmm", "property": "surface energy and work function", "of": {"face": "(1 1 0)", "termination": "Sc5NiCu4, with Sc5NiCu4 at 2.27 Å beneath it as cut"}, "method": {"name": "r²SCAN on a slab", "program": "dft", "known_error": "In our r²SCAN tests, work functions were 0.2 eV too low on average and up to 0.7 (37 faces of 16 crystals), and five elements' mean surface energies within 21% of measurement; compounds' are untested."}, "notes": ["The slab has no spin, so any moment that Ni would take up at the face is left out.", "The surface stress is rough: in our test on one face of a metal, it went from 0.8 to 1.9 N/m with the mesh and the thickness.", "The slab is bare and stoichiometric. A learned potential (PET-OMat) chose its cut and starting positions, from which r²SCAN relaxed it. A reconstruction may have been missed, and no other thickness was tried."], "structure": {"cell": {"a": 3.216, "c": 16.119}, "sites": [["Sc", "1a", 0, 0, 0], ["Sc", "2g", 0, 0, 0.202], ["Sc", "2g", 0, 0, 0.4047], ["Ni", "1d", 0.5, 0.5, 0.5], ["Cu", "2h", 0.5, 0.5, 0.0998], ["Cu", "2h", 0.5, 0.5, 0.3037]], "relaxed_in": "r²SCAN", "starting_structure": "a calculated one from the Open Quantum Materials Database", "slab": {"atoms": 50, "thickness_A": 11.4, "surface_cell": {"a": 4.55, "b": 16.12, "gamma": 90.0}}}, "values": {"surface_energy_J_per_m2": 1.41, "work_function_eV": 3.55, "tensile_surface_stress_averaged_over_directions_N_per_m": 1.4, "outer_atoms_move_out_from_slab_middle_A": {"Sc": {"least": -0.01, "greatest": 0.09}, "Ni": -0.33, "Cu": -0.24}}, "ground_state": {"method": "r²SCAN", "program": "dft", "energy_above_hull_meV_per_atom": 2, "magnetic_order": "none"}, "notes_on_the_results": {"notes": ["The cut breaks 21.8 Sc–Cu (2.79 to 2.81 Å), 13.6 Sc–Sc (3.22 Å), 10.9 Cu–Cu (3.22 Å), 5.5 Sc–Ni (2.74 Å) and 2.7 Ni–Ni (3.22 Å) bonds per nm², for the two new faces together."]}, "run_times": {"this_property": ["The learned potential PET-OMat, first guess at the structure, which DFT may not use (10 atoms): 17 s on 4 vCPUs (Intel Xeon).", "The learned potential PET-OMat, screening and relaxations of candidate slabs, 4 runs (at most 112 atoms): from 23 s (1 face) to 2.8 min (15 faces) on 16 vCPUs, summing to 4.2 min.", "r²SCAN relaxation in a fixed cell, 3 runs (cell with vacuum): from 24 s (10 atoms, 144 k-points, 4 steps) to 94 s (40 atoms, 36 k-points, 5 steps) on 16 vCPUs (Intel Xeon), summing to 2.8 min.", "r²SCAN single point, 5 runs: from 12 s (10 atoms, 1,445 k-points) to 1.9 min (40 atoms, 68 k-points, cell with vacuum) on 16 vCPUs (Intel Xeon), summing to 4.1 min.", "r²SCAN single point (10 atoms, 289 k-points, cell with vacuum): 33 s on 4 vCPUs (Intel Xeon).", "Together these used 3.0 vCPU-hours.", "These runs were for 3 cuts of its faces together."]}}